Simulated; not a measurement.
{"film": "Mo3Si", "face": "Mo₃Si(110)", "precursor": "Mo((CH3)3CN)2(N(CH3)2)2", "co_reactants": ["SiH3CH3"], "about": "A calculated cycle of thermal atomic layer deposition (ALD), in growth on one face of the film itself, so it says nothing of nucleation on another material. Its values are calculated, and use a measurement only where they say so. The precursor and the process may never have been tried, and volatility wasn't calculated. * marks an adsorbed species, (g) a gas and (s) a solid. Formulas show which atoms are joined, and no multiple bonds.", "caveat": "In rev-vdW-DF2's tests of this slab with Cl, CO and an adatom, a finer k-mesh than the energies' moved an energy of adsorption by up to 0.008 eV (0.5%), a wider cell (where the site was the same) by 0.005 eV (0.3%), and more held layers by 0.05 eV (3.1%), where the percentages are of those energies' mean size.", "series": ["Thermal ALD on Mo₃Si(110) with SiH3CH3, in which the metal's precursor changes", "Thermal ALD on Mo₃Si(110) from Mo((CH3)3CN)2(N(CH3)2)2, in which the co-reactant changes", "Thermal ALD from Mo((CH3)3CN)2(N(CH3)2)2 and SiH3CH3, in which the film or its face changes"], "conditions": "Mo((CH3)3CN)2(N(CH3)2)2 at 10 Pa for 2 s, then SiH3CH3 at 100 Pa for 10 s, each followed by 5 s in vacuum.", "method": {"slab": "The slab was cut from the crystal at rev-vdW-DF2's lattice (a = 4.891 Å), and is 6.7 Å thick, with its lowest 44% of atoms held and Si outermost. In rev-vdW-DF2 it had the lowest surface energy of 15 endings of 5 low-index faces that aren't polar, each in its smallest cell, at chemical potentials midway between those of the film's equilibria with its two neighbouring solids.", "dft": "Plane-wave PAW DFT in our DFT code. Each adsorbed fragment and each step was calculated alone on a slab about 11 to 14 Å wide. Learned potentials proposed poses and paths, and rev-vdW-DF2 gave the structures and the adsorbates' harmonic vibrations. r²SCAN+rVV10, optB88-vdW and RPBE are single points on those. optB88-vdW is close kin to rev-vdW-DF2, so their agreement shows little. RPBE has no dispersion, and can leave a molecule unbound on those structures, which acts as a false barrier to its landing, so its kinetics means little for bulky precursors.", "network": "The steps were listed by rule: the loss of each ligand, the scissions of small fragments, chosen transfers of H and of ligands, and the ways to volatile products. A step outside that list may be faster. A metal complex or silane that any of our cycles doses is taken only in the pose in which it lands, even where a step makes it on the face. Some have a form that is lower by 0.2 to about 2 eV, so such a step can be far too slow. A larger ligand breaks down only by the one or two routes that a rough search with the learned potential PET-MAD found easiest, and takes H in one order. That choice matters: for one Ru precursor, adding other cycles' carbon fragments cut the growth 7 to 600 times, and the precursor's own deposition thousands of times.", "rates": "Harmonic transition-state theory, on the adsorbates' own modes less a saddle's lowest, with those under 50 cm⁻¹ raised to that, and ideal gases with their full entropy. There's no tunnelling, and equivalent paths count once. Diffusion and a molecule's landing in its adsorbed state are assumed to have no barrier. An atom joins or leaves a solid, with no barrier, as a bare adatom. On a flat face a lone one usually lies well above the solid, so the last ligand may leave more easily at a real step or island. A metal atom can also do so with one of the face's O, as at a kink, and in a further run with one halogen. Either can give etching, which may or may not be real. Where DFT's layers of a compound film's own elements, or of Al or Zn, gather into islands, atoms also pass straight between those and the solids, which can speed etching as well as growth, though a step's values are a lone adatom's. Other atoms first have to leave theirs.", "simulation": "Our own mean-field rate equations, with 15 sites a nm² and nothing fitted to measurements, ran from the clean face for up to 100 cycles. Residues can go on building up for thousands, so even a growth that isn't marked as still changing may later fall, or stop. By-products never return, one with a metal, Si or B but no C or H leaves no faster than its vapour pressure in that functional allows (where it isn't also a reactant, and the calculated solids and 100 Pa of O2 can make it up; RPBE's is often many powers of ten above the others', and can give false etching), and the face keeps its structure. In a cycle, residues stay on top and block the face, and a solid that their chemical potentials favour is only noted. The precursor was also run by itself, on the steps that all its cycles on this face share, and once more with its metal's carbides, nitrides, oxides and phosphides free to grow and one atomic layer of the film within reach. Any carbon of its own can also become graphite, with no barrier, in a third such run, and in no other. In those three its own O, and its N except on a nitride, are crowded as its other fragments are. No other solid has a surface of its own, so the model can miss the growth of an oxide that ends a real window. The cycles ended sooner only where they repeated exactly, or were very slow to integrate. Any others are marked as still changing if their deposit varied by over 5% plus 0.005 atoms a nm² in the last 30, unless they swing. A swing's mean can depend on the time steps. The metal and each calculated compound of the film's two elements can grow, with no barrier to nucleation or to mixing, though a bare metal atom reaches a compound only through its pure solid, and one atomic layer of the earlier film can react in each cycle, or in the whole of a reactant's run by itself. Many windows rest on that depth. Si or B that nothing takes up stays adsorbed, so its dose limits itself by assumption. Bare foreign adatoms that are under 1e-20 a site name no solid, unless the face also holds islands of them, or bare carbon chains.", "crowding": "A fragment's binding weakens as in DFT's layers of it, or of one with the same two or more atoms other than H, and steeply beyond the densest, which a small cell can make too sharp for a large ligand. Any other, and NH3, is raised by the layer's spreading pressure times its van der Waals footprint, and if it's volatile by at most its binding. Any attraction in DFT's layers is left out, unless single atoms gather into islands. A gas with a calculated vapour pressure counts as volatile above 1e-4 Pa, a sharp switch that can itself start or stop the growth. Only this cycle's own layers lend their curves, so another cycle on this face may crowd the same fragment differently. A molecule that may lie on top of the layer takes almost no room, so one that evaporates slowly can pile up past a layer. A metal complex's saddle is raised as its reactants are, and any other by the mean of its two sides. There are no hydrogen bonds between unlike species, so NH3 and H2O are hindered too much. In 5678 of our rev-vdW-DF2 calculations of a fragment or a saddle in a layer of another, made after this rule was chosen, the mean rise was 0.52 eV, and 0.80 eV by this rule, whose mean error was 0.50 eV (77% of the rises' mean size). 40% of those layers were of O, CO, Cl or F, and 75% on pure metals. A full layer can jam, since a step's products need their whole size in it, which can give a false lack of growth. Growth can be very sensitive to those sizes: making one residue 7% smaller cut one cycle's a hundredfold, and giving fragments that differ only in H their own sizes, in place of one, moved some onsets by over 200 K, in several functionals alike. The model also assumes that H crowds only H, that bare metal atoms crowd only each other, that a co-reactant's own O, N, halogen, Si, B, Al or Zn species crowd only each other (but for O beside a halide or oxide precursor), and that all the rest crowd each other. In DFT's layers those groups do crowd each other. The assumption stands in for a real layer's defects and for reactions on top of it, so the groups' amounts can add up to more than a real face holds. One further run has a single group. Where a layer was calculated in two cells, and its lone fragment binds more strongly in the wider one than in the narrower, that gain is left out, as is any smaller repulsion."}, "checks_against_measurements": ["This model missed our pass mark against published processes (70% of each outcome right, and temperatures within 50 K, better than guessing their median and 75% in order). So did an earlier version, whose cases guided its changes. It ran at its own doses, on flat faces, and is fitted to no case, but wasn't built blind to any. Growth counted, self-limited or not, at any temperature that the paper tried, unless one foreign solid stayed favoured. The figures are rev-vdW-DF2's. Its new cases are too few for a pass. Of 6 processes that grew the metal, it grew it in 3, but all of those are just old cases with one more dose. In 6 that grew an oxide or a nitride, it grew no metal, but nothing else either. For 7 precursors, its temperatures of decomposition were a mean 219 K from the published ones (42% of the absolute temperature; +162 K with its sign), or 120 K (23%; +40 K) if their carbon can become graphite, against 85 K for guessing their median. Many of the published ones are only upper bounds, and one is disputed. On the old cases, which are no test of the changes, it grew the metal in 19 of the 24 that did (RPBE in 4, and rev-vdW-DF2 in 2 if every adsorbate crowds every other), and wrongly in 3 of the 11 that didn't. It was off by 78 K (16%; +58 K) in 18 lowest reported temperatures of growth, against 47 K for guessing, and by 267 K (50%; +255 K) in 8 of decomposition, or 126 K (24%; +37 K) with graphite, against 86 K. Temperatures outside 50 to 650 °C count as those ends, and without graphite 9 of the 15 precursors didn't decompose below 650 °C. Most of the processes that grew the metal burn the ligands of Ru, Rh or Ir, and none confirms the model's growth from a chloride, or of a silicide or an aluminide.", "Against the tabulated enthalpies of 26 whole reactions of 12 precursors (halides, carbonyls and RuO₄), for each molecule of precursor, the mean absolute error was 1.57 eV (47% of the mean size) in rev-vdW-DF2, 1.59 (47%) in r²SCAN+rVV10, 1.94 (57%) in optB88-vdW and 1.76 (52%) in RPBE. Every one was too far uphill in every method, so the methods' spread doesn't show this error. VASP repeated three of them in all but RPBE, and was a further 0.05 to 0.36 eV uphill (2% to 13% of the error). In rev-vdW-DF2, 93 differences between them of over 0.3 eV (5.1 on average) were 15% off, and 95% had the right sign. So rev-vdW-DF2 missed our pass mark (0.5 eV and 15%). For 3 that burn two precursors' ligands, the mean absolute error was 5.53 eV (8.9% of the mean size) in rev-vdW-DF2, 4.46 (7.1%) in r²SCAN+rVV10, 5.67 (9.1%) in optB88-vdW and 4.88 (7.8%) in RPBE. So rev-vdW-DF2 missed our pass mark (the same).", "Against 15 barriers of small molecules on Ru, Rh, Ir and NiAl, derived from measurements (three are those of functionals that match molecular beams, one of them RPBE), the mean absolute error was 0.41 eV (46% of the mean size) in rev-vdW-DF2, 0.50 (55%) in r²SCAN+rVV10, 0.35 (39%) in optB88-vdW and 0.16 (18%) in RPBE. On average rev-vdW-DF2 put the 7 from the gas 0.56 eV (77%) too low, the 5 splittings on the surface 0.29 eV (31%) too low and the 3 recombinations 0.28 eV (22%) too high. In rev-vdW-DF2, 29 differences between them of over 0.2 eV (0.87 on average) were 58% off, and 86% had the right sign. So rev-vdW-DF2 missed our pass mark (0.2 eV and 25%, with differences under 50% off and 85% right in sign). RPBE met it. Trends between faces are barely tested. No measured case had a halogen, a precursor or a large ligand, or was on Mo or a silicide.", "Against 9 binding energies of H, O and small molecules on Ru, Rh and Ir, derived from measurements, the mean absolute error was 0.33 eV (29% of the mean size) in rev-vdW-DF2, 0.49 (43%) in r²SCAN+rVV10, 0.33 (29%) in optB88-vdW and 0.29 (25%) in RPBE. In rev-vdW-DF2, all of them were too strong. RPBE's error is mostly that of NH₃ and two alkanes, which it binds too weakly or not at all. In rev-vdW-DF2, 7 differences between them of over 0.2 eV (0.61 on average) were 25% off, and 100% had the right sign. So rev-vdW-DF2 missed our pass mark (0.2 eV and 25%, with differences under 50% off and 85% right in sign). Trends between faces are barely tested. No measured case had a halogen, a precursor or a large ligand, or was on Mo or a compound."], "this_network": {"fragments": 85, "steps": {"with a saddle": 132}, "layers": 17}, "how_steps_are_given": "Each functional's list is the reaction energy and the barrier (electronic, in eV), and log10 of the rate constant per second at 200, 300 and 400 °C. All are for the bare face, and count from reactants that lie apart, so crowding changes them. A rate is the constant times each reactant's coverage, and a landing's is for one site at its dose's pressure. The bonds and the prefactor are rev-vdW-DF2's, and the prefactor goes with the electronic barrier at 300 °C. The lists of fastest steps rank only scissions, chosen transfers and desorption, and not additions or most other reverse steps, which may be faster.", "cycle": {"simulation": "rev-vdW-DF2's at 400 °C", "outcome": "no growth of Mo3Si, with solid SiC favoured; the precursor by itself deposits more if its residues can form MoN", "route": "A closed route for one unit of film, which doesn't run at any useful rate. It's pieced together from the commonest steps in any of that simulation's cycles, with a preference for taking up a co-reactant and for ordinary by-products.", "net": {"reaction": "3 Mo((CH3)3CN)2(N(CH3)2)2(g) + SiH3CH3(g) → Mo3Si(s) + 6 CH3C(CH2)CH3(g) + 6 CH3NCH2(g) + HCN(g) + 17/2 H2(g) + 5/2 N2(g)", "electronic energy, and free energy at 200, 300 and 400 °C with each gas at 1 bar, in eV": {"rev-vdW-DF2": [12.58, -3.74, -6.61, -9.5], "r²SCAN+rVV10": [13.91, -2.42, -5.29, -8.18], "optB88-vdW": [13.06, -3.26, -6.14, -9.02], "RPBE": [8.67, -7.65, -10.53, -13.41]}, "agreement": "The functionals agree on the sign at 300 °C, where they differ by up to 5.24 eV, or 73% of its mean size.", "by_other_methods": {"about": "Enthalpy at 298 K, partly from measurement. The gases and the solid's free atoms are in each method, in Gaussians, with rev-vdW-DF2's vibrations. The atoms condense by their elements' measured enthalpies of sublimation (CRC Handbook, 2000), and a compound forms from its elements in rev-vdW-DF2. It has no spin–orbit coupling, whose lowering of a heavy atom would put deposition further downhill. No rate or simulation uses it. Against the tabulated enthalpies of 12 reductions of gaseous halides and oxides by H₂, the mean absolute error was 0.46 eV (20% of the mean size) in ωB97M-V, 0.55 (23%) in ωB97M(2) and 0.35 (15%) in CCSD(T). So ωB97M-V missed our pass mark (0.5 eV and 15%). On the 26 reactions by which the slabs' methods were checked, the mean absolute error was 0.72 eV (21% of the mean size) in ωB97M-V, 0.85 (25%) in ωB97M(2) and 0.32 (9.4%) in CCSD(T). On the 3 that burn ligands, the mean absolute error was 1.68 eV (2.7% of the mean size) in ωB97M-V, 1.68 (2.7%) in ωB97M(2) and 0.32 (2.1%) in CCSD(T) (on the 1 that gave a value). No scored case had Rh or Ir.", "enthalpy_at_25_°C_eV": {"ωB97M-V": 5.63, "ωB97M(2)": 8.37}}}, "doses": [{"dose": "Mo((CH3)3CN)2(N(CH3)2)2", "sum": "3 Mo((CH3)3CN)2(N(CH3)2)2(g) + 1/2 C2* + Si* → Mo3Si(s) + 6 CH3C(CH2)CH3(g) + 6 CH3NCH2(g) + HCN(g) + 11/2 H2(g) + 5/2 N2(g)", "steps": [{"step": "Mo((CH3)3CN)2(N(CH3)2)2(g) → Mo((CH3)3CN)2(N(CH3)2)2*", "times": "3", "rev-vdW-DF2": [-3.22, 0.0, 3.7, 3.6, 3.6], "r²SCAN+rVV10": [-3.54, 0.0, 3.7, 3.6, 3.6], "optB88-vdW": [-3.31, 0.0, 3.7, 3.6, 3.6], "RPBE": [0.46, 0.46, -12.9, -11.8, -11.1]}, {"step": "Mo((CH3)3CN)2(N(CH3)2)2* → Mo((CH3)3CN)2(N(CH3)2)* + N(CH3)2*", "times": "3", "rev-vdW-DF2": [-0.65, 4.1, 5.8, 6.9], "r²SCAN+rVV10": [-0.68, 1.03, 2.2, 4.1, 5.5], "optB88-vdW": [-0.58, 4.8, 6.3, 7.3], "RPBE": [-1.28, 0.41, 8.8, 9.6, 10.1], "log10_prefactor": 13.2}, {"step": "Mo((CH3)3CN)2(N(CH3)2)* → Mo((CH3)3CN)2* + N(CH3)2*", "times": "3", "rev-vdW-DF2": [-0.57, 0.49, 7.8, 8.6, 9.2], "r²SCAN+rVV10": [-0.5, 0.5, 7.6, 8.5, 9.1], "optB88-vdW": [-0.53, 0.55, 7.1, 8.1, 8.8], "RPBE": [-0.55, 0.84, 4.0, 5.5, 6.6], "log10_prefactor": 12.9}, {"step": "Mo((CH3)3CN)2* → Mo(CH3C(CH2)(CH3)N)((CH3)3CN)* + H*", "times": "3", "rev-vdW-DF2": [0.49, 0.99, 3.2, 4.8, 6.0], "r²SCAN+rVV10": [0.48, 1.06, 2.5, 4.2, 5.5], "optB88-vdW": [0.67, 1.11, 2.0, 3.8, 5.1], "RPBE": [0.77, 1.13, 1.8, 3.6, 4.9], "log10_prefactor": 13.6}, {"step": "Mo(CH3C(CH2)(CH3)N)((CH3)3CN)* → Mo((CH3)3CN)* + CH3C(CH2)(CH3)N*", "times": "3", "rev-vdW-DF2": [0.03, 0.96, 3.1, 4.9, 6.2], "r²SCAN+rVV10": [0.0, 1.02, 2.4, 4.3, 5.7], "optB88-vdW": [0.05, 0.92, 3.5, 5.3, 6.5], "RPBE": [0.24, 0.92, 3.5, 5.3, 6.5], "log10_prefactor": 13.3}, {"step": "Mo((CH3)3CN)* → Mo(CH3C(CH2)(CH3)N)* + H*", "times": "3", "rev-vdW-DF2": [0.54, 0.83, 5.3, 6.7, 7.6], "r²SCAN+rVV10": [0.55, 0.92, 4.4, 5.9, 6.9], "optB88-vdW": [0.66, 0.88, 4.8, 6.2, 7.2], "RPBE": [0.84, 4.2, 5.6, 6.6], "log10_prefactor": 13.9}, {"step": "Mo(CH3C(CH2)(CH3)N)* → Mo* + CH3C(CH2)(CH3)N*", "times": "3", "rev-vdW-DF2": [0.16, 0.8, 4.2, 5.8, 6.9], "r²SCAN+rVV10": [0.3, 0.94, 2.7, 4.5, 5.8], "optB88-vdW": [0.12, 0.72, 5.0, 6.4, 7.4], "RPBE": [0.05, 0.74, 4.9, 6.3, 7.3], "log10_prefactor": 12.8}, {"step": "CH3C(CH2)(CH3)N* → CH3C(CH2)CH3* + N*", "times": "6", "rev-vdW-DF2": [1.01, 1.09, 2.9, 4.9, 6.3], "r²SCAN+rVV10": [1.1, 1.17, 2.0, 4.2, 5.7], "optB88-vdW": [0.9, 1.02, 3.6, 5.5, 6.8], "RPBE": [0.75, 0.87, 5.3, 6.9, 8.0], "log10_prefactor": 14.5}, {"step": "CH3C(CH2)CH3* → CH3C(CH2)CH3(g)", "times": "6", "rev-vdW-DF2": [0.59, 0.59, 10.5, 11.4, 12.1], "r²SCAN+rVV10": [0.65, 0.65, 9.9, 10.9, 11.6], "optB88-vdW": [0.66, 0.66, 9.9, 10.9, 11.6], "RPBE": [-0.22, 0.0, 13.0, 13.1, 13.1], "log10_prefactor": 16.7}, {"step": "N(CH3)2* → CH3NCH2* + H*", "times": "6", "rev-vdW-DF2": [0.37, 0.94, 4.1, 5.6, 6.6], "r²SCAN+rVV10": [0.41, 1.01, 3.3, 5.0, 6.1], "optB88-vdW": [0.44, 1.02, 3.2, 4.9, 6.1], "RPBE": [0.55, 1.06, 2.8, 4.6, 5.8], "log10_prefactor": 13.9}, {"step": "CH3NCH2* → CH3NCH2(g)", "times": "6", "rev-vdW-DF2": [1.68, 1.68, 1.1, 4.0, 6.1], "r²SCAN+rVV10": [1.74, 1.74, 0.4, 3.5, 5.6], "optB88-vdW": [1.66, 1.66, 1.2, 4.1, 6.2], "RPBE": [0.68, 0.68, 11.7, 12.8, 13.1], "log10_prefactor": 18.8}, {"step": "C2* → 2 C*", "times": "1/2", "rev-vdW-DF2": [1.4, 1.71, -4.6, -1.5, 0.6], "r²SCAN+rVV10": [1.55, 1.89, -6.5, -3.1, -0.7], "optB88-vdW": [1.43, 1.79, -5.4, -2.2, 0.1], "RPBE": [1.37, 1.66, -4.1, -1.1, 1.0], "log10_prefactor": 13.5}, {"step": "C* + N* → CN*", "rev-vdW-DF2": [-0.38, 0.73, 5.1, 6.5, 7.4], "r²SCAN+rVV10": [-0.48, 0.75, 4.9, 6.3, 7.3], "optB88-vdW": [-0.36, 0.71, 5.3, 6.6, 7.6], "RPBE": [-0.5, 0.83, 4.1, 5.7, 6.7], "log10_prefactor": 12.9}, {"step": "CN* + H* → HCN*", "rev-vdW-DF2": [-0.75, 0.24, 10.7, 11.1, 11.5], "r²SCAN+rVV10": [-0.73, 0.34, 9.7, 10.3, 10.8], "optB88-vdW": [-0.78, 0.16, 11.6, 11.9, 12.1], "RPBE": [-0.63, 0.16, 11.6, 11.9, 12.1], "log10_prefactor": 13.3}, {"step": "HCN* → HCN(g)", "rev-vdW-DF2": [1.54, 1.54, 1.4, 4.2, 6.1], "r²SCAN+rVV10": [1.59, 1.59, 0.9, 3.8, 5.8], "optB88-vdW": [1.44, 1.44, 2.5, 5.1, 6.9], "RPBE": [0.67, 0.67, 10.7, 11.9, 12.7], "log10_prefactor": 17.8}, {"step": "2 H* → H2*", "times": "11/2", "rev-vdW-DF2": [-0.2, 0.04, 13.0, 13.1, 13.1], "r²SCAN+rVV10": [-0.16, 0.1, 13.0, 13.1, 13.1], "optB88-vdW": [-0.27, 0.0, 13.0, 13.1, 13.1], "RPBE": [-0.3, 0.0, 13.0, 13.1, 13.1], "log10_prefactor": 13.4}, {"step": "H2* → H2(g)", "times": "11/2", "rev-vdW-DF2": [0.38, 0.38, 11.6, 12.2, 12.5], "r²SCAN+rVV10": [0.45, 0.45, 10.9, 11.5, 12.0], "optB88-vdW": [0.32, 0.32, 12.2, 12.6, 12.9], "RPBE": [0.16, 0.16, 13.0, 13.1, 13.1], "log10_prefactor": 15.5}, {"step": "2 N* → N2*", "times": "5/2", "rev-vdW-DF2": [0.1, 1.23, -0.1, 2.2, 3.8], "r²SCAN+rVV10": [0.01, 1.28, -0.7, 1.7, 3.4], "optB88-vdW": [0.12, 1.29, -0.7, 1.7, 3.4], "RPBE": [-0.29, 1.35, -1.4, 1.1, 2.9], "log10_prefactor": 13.0}, {"step": "N2* → N2(g)", "times": "5/2", "rev-vdW-DF2": [0.64, 0.64, 9.3, 10.3, 11.0], "r²SCAN+rVV10": [0.63, 0.63, 9.4, 10.4, 11.1], "optB88-vdW": [0.64, 0.64, 9.3, 10.3, 11.0], "RPBE": [0.2, 0.2, 13.0, 13.1, 13.1], "log10_prefactor": 15.9}, {"step": "Mo* → Mo(s)", "times": "3", "reaction_energy_eV": {"rev-vdW-DF2": -1.19, "r²SCAN+rVV10": -1.27, "optB88-vdW": -1.19, "RPBE": -1.09}}, {"step": "3 Mo(s) + Si* → Mo3Si(s)", "reaction_energy_eV": {"rev-vdW-DF2": -0.87, "r²SCAN+rVV10": -1.03, "optB88-vdW": -0.8, "RPBE": -0.95}}]}, {"dose": "SiH3CH3", "sum": "SiH3CH3(g) → 3 H2(g) + 1/2 C2* + Si*", "steps": [{"step": "SiH3CH3(g) → SiH3CH3*", "rev-vdW-DF2": [-1.43, 0.0, 5.1, 5.0, 5.0], "r²SCAN+rVV10": [-1.54, 0.0, 5.1, 5.0, 5.0], "optB88-vdW": [-1.3, 0.0, 5.1, 5.0, 5.0], "RPBE": [-0.75, 0.0, 5.1, 5.0, 5.0]}, {"step": "SiH3CH3* → SiH2CH3* + H*", "rev-vdW-DF2": [0.02, 0.31, 10.1, 10.6, 10.9], "r²SCAN+rVV10": [-0.05, 0.26, 10.6, 11.0, 11.3], "optB88-vdW": [0.14, 0.38, 9.3, 10.0, 10.4], "RPBE": [0.09, 0.31, 10.0, 10.5, 10.9], "log10_prefactor": 13.3}, {"step": "SiH2CH3* → SiHCH3* + H*", "rev-vdW-DF2": [0.12, 0.12, 11.7, 12.0, 12.2], "r²SCAN+rVV10": [0.15, 0.15, 11.3, 11.7, 11.9], "optB88-vdW": [0.13, 0.13, 11.5, 11.8, 12.0], "RPBE": [0.15, 0.15, 11.3, 11.6, 11.9], "log10_prefactor": 13.0}, {"step": "SiHCH3* → SiCH3* + H*", "rev-vdW-DF2": [0.25, 0.25, 10.7, 11.3, 11.6], "r²SCAN+rVV10": [0.23, 0.23, 11.0, 11.5, 11.8], "optB88-vdW": [0.31, 0.31, 10.1, 10.8, 11.2], "RPBE": [0.3, 0.3, 10.2, 10.8, 11.3], "log10_prefactor": 13.5}, {"step": "SiCH3* → CH3* + Si*", "rev-vdW-DF2": [0.12, 1.04, 1.6, 3.5, 4.8], "r²SCAN+rVV10": [0.2, 1.16, 0.2, 2.4, 3.8], "optB88-vdW": [0.17, 1.1, 1.0, 3.0, 4.3], "RPBE": [0.26, 1.19, 0.0, 2.2, 3.7], "log10_prefactor": 12.6}, {"step": "CH3* → CH2* + H*", "rev-vdW-DF2": [0.63, 0.87, 3.8, 5.2, 6.2], "r²SCAN+rVV10": [0.65, 0.94, 3.1, 4.6, 5.7], "optB88-vdW": [0.71, 0.94, 3.0, 4.5, 5.6], "RPBE": [0.88, 1.08, 1.6, 3.4, 4.6], "log10_prefactor": 12.8}, {"step": "CH2* → CH* + H*", "rev-vdW-DF2": [0.31, 0.49, 9.0, 9.8, 10.3], "r²SCAN+rVV10": [0.35, 0.58, 8.0, 8.9, 9.5], "optB88-vdW": [0.41, 0.54, 8.5, 9.3, 9.9], "RPBE": [0.45, 0.58, 8.1, 9.0, 9.6], "log10_prefactor": 14.1}, {"step": "2 CH* → C2H2*", "times": "1/2", "rev-vdW-DF2": [-0.38, 0.58, 6.7, 7.8, 8.6], "r²SCAN+rVV10": [-0.45, 0.61, 6.4, 7.6, 8.4], "optB88-vdW": [-0.4, 0.62, 6.4, 7.6, 8.4], "RPBE": [-0.45, 0.59, 6.7, 7.8, 8.6], "log10_prefactor": 13.0}, {"step": "C2H2* → CHC* + H*", "times": "1/2", "rev-vdW-DF2": [0.52, 5.9, 7.2, 8.1], "r²SCAN+rVV10": [0.54, 0.88, 5.0, 6.4, 7.4], "optB88-vdW": [0.61, 0.86, 5.1, 6.5, 7.5], "RPBE": [0.75, 1.02, 3.5, 5.2, 6.4], "log10_prefactor": 14.1}, {"step": "CHC* → C2* + H*", "times": "1/2", "rev-vdW-DF2": [0.51, 0.95, 4.4, 6.0, 7.1], "r²SCAN+rVV10": [0.48, 0.99, 4.0, 5.6, 6.8], "optB88-vdW": [0.56, 0.98, 4.1, 5.7, 6.9], "RPBE": [0.61, 1.02, 3.7, 5.4, 6.6], "log10_prefactor": 14.3}, {"step": "2 H* → H2*", "times": "3", "values": "as above"}, {"step": "H2* → H2(g)", "times": "3", "values": "as above"}]}]}, "competing_reactions": {"fastest_steps_of_each_reactant_and_ligand": {"Mo((CH3)3CN)2(N(CH3)2)2*": [{"step": "Mo((CH3)3CN)2(N(CH3)2)2* → Mo((CH3)3CN)2(CH3NCH2)(N(CH3)2)* + H*", "rev-vdW-DF2": [0.41, 0.92, 4.3, 5.9, 6.9], "r²SCAN+rVV10": [0.53, 1.04, 3.0, 4.7, 6.0], "optB88-vdW": [0.48, 0.99, 3.5, 5.2, 6.4], "RPBE": [0.16, 0.63, 7.3, 8.3, 9.1], "log10_prefactor": 13.9}, {"step": "Mo((CH3)3CN)2(N(CH3)2)2* → Mo((CH3)3CN)2(N(CH3)2)* + N(CH3)2*", "values": "as above"}, {"step": "Mo((CH3)3CN)2(N(CH3)2)2* + H* → Mo((CH3)3CN)2(N(CH3)2)* + HN(CH3)2*", "rev-vdW-DF2": [-0.86, 1.26, 1.4, 3.7, 5.3], "r²SCAN+rVV10": [-0.92, 1.41, -0.2, 2.4, 4.2], "optB88-vdW": [-0.86, 1.3, 1.0, 3.3, 5.0], "RPBE": [-1.69, 0.8, 6.3, 7.7, 8.8], "log10_prefactor": 14.8}, {"step": "Mo((CH3)3CN)2(N(CH3)2)2* → Mo((CH3)3CN)2(N(CH3)2)2(g)", "rev-vdW-DF2": [3.22, 3.22, -9.7, -3.8, 0.3], "r²SCAN+rVV10": [3.54, 3.54, -13.0, -6.6, -2.1], "optB88-vdW": [3.31, 3.31, -10.6, -4.6, -0.4], "RPBE": [-0.46, 0.0, 13.0, 13.1, 13.1], "log10_prefactor": 24.5}], "SiH3CH3*": [{"step": "SiH3CH3* → SiH2CH3* + H*", "values": "as above"}, {"step": "SiH3CH3* → SiH3* + CH3*", "rev-vdW-DF2": [0.18, 0.89, 3.2, 4.8, 5.9], "r²SCAN+rVV10": [0.16, 0.88, 3.3, 4.9, 6.0], "optB88-vdW": [0.22, 0.96, 2.4, 4.2, 5.4], "RPBE": [0.23, 0.99, 2.2, 3.9, 5.2], "log10_prefactor": 12.6}, {"step": "SiH3CH3* → SiH3CH3(g)", "rev-vdW-DF2": [1.43, 1.43, 2.0, 4.6, 6.3], "r²SCAN+rVV10": [1.54, 1.54, 0.7, 3.5, 5.4], "optB88-vdW": [1.3, 1.3, 3.4, 5.7, 7.3], "RPBE": [0.75, 0.75, 9.2, 10.5, 11.4], "log10_prefactor": 17.1}], "(CH3)3CN*": [{"step": "(CH3)3CN* → CH3C(CH2)(CH3)N* + H*", "rev-vdW-DF2": [0.27, 1.34, -0.4, 1.8, 3.4], "r²SCAN+rVV10": [0.25, 1.39, -1.0, 1.4, 3.0], "optB88-vdW": [0.37, 1.42, -1.3, 1.1, 2.8], "RPBE": [0.46, 1.47, -1.8, 0.7, 2.4], "log10_prefactor": 13.6}], "N(CH3)2*": [{"step": "N(CH3)2* → CH3NCH2* + H*", "values": "as above"}]}, "the_precursor_alone": {"about": "One dose and purge of the precursor on the clean face at 400 °C, in rev-vdW-DF2's simulation.", "gases_given_off_less_taken_up_per_nm2": {"H2(g)": 290, "CH3C(CH2)CH3(g)": 190, "HCN(g)": 140, "CH3NCH2(g)": 120, "Mo((CH3)3CN)2(N(CH3)2)2(g)": -94, "N2(g)": 59, "CH3CCH(g)": 0.0078}, "left_on_each_nm2": {"C2*": 1.5, "N*": 0.71, "C*": 0.075}, "one_of_its_routes": "Mo((CH3)3CN)2(N(CH3)2)2(g) → Mo(s) + 2 CH3C(CH2)CH3(g) + 2 CH3NCH2(g) + 2 H2(g) + N2(g)", "steps": [{"step": "Mo((CH3)3CN)2(N(CH3)2)2(g) → Mo((CH3)3CN)2(N(CH3)2)2*", "values": "as above"}, {"step": "Mo((CH3)3CN)2(N(CH3)2)2* → Mo((CH3)3CN)2(CH3NCH2)(N(CH3)2)* + H*", "values": "as above"}, {"step": "Mo((CH3)3CN)2(CH3NCH2)(N(CH3)2)* → Mo((CH3)3CN)2(N(CH3)2)* + CH3NCH2*", "rev-vdW-DF2": [-0.69, 0.36, 9.4, 10.1, 10.5], "r²SCAN+rVV10": [-0.8, 0.38, 9.2, 9.9, 10.4], "optB88-vdW": [-0.61, 0.37, 9.4, 10.0, 10.5], "RPBE": [-0.89, 0.3, 10.1, 10.7, 11.0], "log10_prefactor": 13.3}, {"step": "Mo((CH3)3CN)2(N(CH3)2)* → Mo((CH3)3CN)2* + N(CH3)2*", "values": "as above"}, {"step": "Mo((CH3)3CN)2* → Mo(CH3C(CH2)(CH3)N)((CH3)3CN)* + H*", "values": "as above"}, {"step": "Mo(CH3C(CH2)(CH3)N)((CH3)3CN)* → Mo((CH3)3CN)* + CH3C(CH2)(CH3)N*", "values": "as above"}, {"step": "Mo((CH3)3CN)* → Mo(CH3C(CH2)(CH3)N)* + H*", "values": "as above"}, {"step": "Mo(CH3C(CH2)(CH3)N)* → Mo* + CH3C(CH2)(CH3)N*", "values": "as above"}, {"step": "CH3C(CH2)(CH3)N* → CH3C(CH2)CH3* + N*", "times": "2", "values": "as above"}, {"step": "CH3C(CH2)CH3* → CH3C(CH2)CH3(g)", "times": "2", "values": "as above"}, {"step": "N(CH3)2* → CH3NCH2* + H*", "values": "as above"}, {"step": "CH3NCH2* → CH3NCH2(g)", "times": "2", "values": "as above"}, {"step": "2 H* → H2*", "times": "2", "values": "as above"}, {"step": "H2* → H2(g)", "times": "2", "values": "as above"}, {"step": "2 N* → N2*", "values": "as above"}, {"step": "N2* → N2(g)", "values": "as above"}, {"step": "Mo* → Mo(s)", "values": "as above"}]}, "by_thermodynamics": {"about": "Each reactant's most favourable overall reaction by itself or with the film, whatever its rate, among the calculated solids and this network's gases, by rev-vdW-DF2's free energy at 300 °C.", "Mo((CH3)3CN)2(N(CH3)2)2": {"reaction": "27/2 Mo3Si(s) + Mo((CH3)3CN)2(N(CH3)2)2(g) → 7/2 Mo5Si3(s) + Si3N4(s) + 12 Mo2C(s) + 15 H2(g)", "electronic energy, and free energy at 200, 300 and 400 °C with each gas at 1 bar, in eV": {"rev-vdW-DF2": [-3.85, -14.81, -16.38, -17.98], "r²SCAN+rVV10": [-1.85, -12.81, -14.37, -15.98], "optB88-vdW": [-4.35, -15.3, -16.87, -18.48], "RPBE": [0.75, -10.21, -11.78, -13.39]}, "agreement": "The functionals agree on the sign at 300 °C, where they differ by up to 5.09 eV, or 34% of its mean size."}, "SiH3CH3": {"reaction": "11/4 Mo3Si(s) + SiH3CH3(g) → 5/4 Mo5Si3(s) + Mo2C(s) + 3 H2(g)", "electronic energy, and free energy at 200, 300 and 400 °C with each gas at 1 bar, in eV": {"rev-vdW-DF2": [-0.38, -1.69, -1.89, -2.1], "r²SCAN+rVV10": [-0.08, -1.39, -1.59, -1.8], "optB88-vdW": [-0.2, -1.51, -1.71, -1.92], "RPBE": [0.13, -1.18, -1.38, -1.59]}, "agreement": "The functionals agree on the sign at 300 °C, where they differ by up to 0.51 eV, or 31% of its mean size."}}, "decomposition_in_the_gas": {"method": "Single points in Gaussian bases in our DFT code, on PBE0-D3(BJ) structures, for the single steps that a search with the learned potential OrbMol-v2 found likeliest. Saddles have transition-state theory's rates, and bonds that break without one a ceiling, from rejoining at every collision. The rates are for 10 Pa of the vapour in 100 Pa of N2, and are forward ones alone, so less is lost where the products rejoin. Surfaces, chains and routes of several steps aren't counted, and can be far faster. Against 5 measured rates of silanes' and aluminium alkyls' eliminations at high pressure, the rates were off by a mean factor of 18.1 in ωB97M-V, 19.8 in PBE0-D3(BJ) and 86.0 in r²SCAN-D4. As free-energy barriers, in ωB97M-V, 8 differences between them of over 0.2 eV (0.68 on average) were 29% off, and 100% had the right sign. So ωB97M-V missed our pass mark (tenfold, with differences under 50% off and 85% right in sign). No transition metal's rate was checked, nor the slowing at low pressure. These rates aren't in the simulation.", "Mo((CH3)3CN)2(N(CH3)2)2": {"fastest_at_400_°C": "Mo((CH3)3CN)2(N(CH3)2)2 → Mo(CH3C(CH3)N)((CH3)3CN)(N(CH3)2)2 + CH3", "log10 of a ceiling on the calculated channels' forward rate per second at 200, 300 and 400 °C": {"ωB97M-V": [-6.4, -2.9, 0.1], "PBE0-D3(BJ)": [-5.2, -2.0, 0.5], "r²SCAN-D4": [-5.2, -1.6, 1.5], "ωB97M(2)": [-6.3, -3.0, -0.6]}}, "SiH3CH3": {"fastest_at_400_°C": "SiH3CH3 → SiHCH3 + H2", "doubts": ["This molecule is one of the check's. At 915 °C and high pressure, ωB97M-V's rate for single molecules is 1.8 times too slow."], "log10 of the calculated channels' forward rate per second at 200, 300 and 400 °C": {"ωB97M-V": [-14.1, -9.2, -5.7], "PBE0-D3(BJ)": [-12.9, -8.2, -4.9], "r²SCAN-D4": [-12.6, -7.9, -4.7], "ωB97M(2)": [-15.1, -10.0, -6.4], "CCSD(T)": [-14.6, -9.5, -6.0]}}}}, "simulated_growth": {"about": "Simulated every 25 °C. Growth is the metal's atoms a nm² in the last cycle, and counts from 0.15. It's unlimited, as in chemical vapour deposition, if it's over 30 or if a dose of the precursor by itself still deposits over a quarter as much after 200 to 1,900 s of it, on the shared steps, which lack any traps or routes that this cycle's add. That deposit may then still be changing, by tenfold or more. What one reactant deposits otherwise is named at about that share, and etching is a net loss of the metal. Such rates assume an endless supply of gas. Self-limited growth needn't be saturated, since the cycle may clear the residues that stop a reactant by itself. A window is where growth is self-limited, the metal's share of the deposit is within 9 at.% of the film's, the precursor doesn't go on depositing with its residues, and no foreign solid is named. One is named only if it's favoured at the end of every dose (in unlimited growth, of the precursor's), among the elements and the incomplete set of compounds, nearly all binary, that were calculated. The face also has to hold over one atom a nm² of each of its foreign elements, even if only in whole ligands, so a solid may be favoured within a window too. Of several, the one that gains most for each of its atoms is named, though another may be more stable. All four functionals put every checked deposition from a halide, a carbonyl or RuO4 too far uphill, by about half of its enthalpy's mean size, so a lack of growth, or etching, may be false even where they agree.", "doubt": "Any metal from the precursor by itself grows at this compound face's rates, though it would soon cover the face, so such growth may be false. The precursor's carbon has no sink in the model's main runs, so any that stays shuts the face, and limits the growth by assumption. A lack of deposition by the precursor alone, or a window's upper end, is therefore no sign that it's stable. In the other limit, if its carbon can also become graphite with no barrier, which may be too easy, the precursor alone first goes on depositing at 250 °C in rev-vdW-DF2. Only bare C atoms and chains become graphite, so any other fragments can jam the face, and delay that by over 100 K. Near or below the simulated amounts of N*, DFT's layers rebuild the face or react, so their saturation is unsure, and a real face may go on reacting.", "rev-vdW-DF2": {"outcomes": {"50 to 150 °C": "no growth of Mo3Si, with solid C favoured", "175 to 250 °C": "no growth of Mo3Si, with solid Si3N4 favoured", "275 to 425 °C": "no growth of Mo3Si, with solid SiC favoured; the precursor by itself deposits more if its residues can form MoN", "450 to 650 °C": "no growth of Mo3Si, with solid SiC favoured; the precursor by itself deposits more if its residues can form MoC"}, "°C": [100, 150, 200, 250, 300, 350, 400], "Mo in a cycle": [0, 0, 0, 0.013, 0.0091, 0, 0], "Si in a cycle": [0, 0.086, 0, 0.027, 0.018, 0, 0], "Mo from the precursor alone, with no sink for its carbon": [0.03, 0, 0, 0.087, 0.64, 5.3, 88], "the same if its residues can form solids": [0.019, 0, 0, 0.0056, 1.9, 18, 150], "Mo from the precursor alone, if its residues can form solids, and its carbon graphite, with no barrier": [0.024, 0, 0, 0.22, 4.8, 51, 450], "still_changing_in_the_last_cycle": "75, 225 and 275 to 325 °C", "C left in broken ligands by its first dose": [3.0, 4.0, 3.4, 5.2, 6.1, 5.1, 3.0], "at_400_°C_where_the_cycles_give_no_growth": {"left_on_each_nm2": {"Si*": 18, "C2*": 7.4}}}, "r²SCAN+rVV10": {"outcomes": {"50 to 175 °C": "no growth of Mo3Si, with solid C favoured", "200 to 325 °C": "no growth of Mo3Si, with solid Si3N4 favoured", "350 °C": "no growth of Mo3Si, with solid Si3N4 favoured; the precursor by itself deposits more if its residues can form MoN", "375 to 550 °C": "no growth of Mo3Si, with solid SiC favoured; the precursor by itself deposits more if its residues can form MoN", "575 to 650 °C": "no growth of Mo3Si, with solid SiC favoured; the precursor by itself deposits more if its residues can form MoC"}, "°C": [100, 150, 200, 250, 300, 350, 400], "Mo in a cycle": [0, 0, 0, 0, 0.014, 0.026, 0.0066], "Si in a cycle": [0, 0.015, 0, 0, 0.027, 0.053, 0.013], "Mo from the precursor alone, with no sink for its carbon": [0.026, 0, 0, 0, 0, 0.18, 1.1], "the same if its residues can form solids": [0.027, 0, 0, 0, 0, 0.33, 2.8], "Mo from the precursor alone, if its residues can form solids, and its carbon graphite, with no barrier": [0.027, 0, 0, 0, 0, 0.4, 5.1], "still_changing_in_the_last_cycle": "325 to 425 °C", "C left in broken ligands by its first dose": [6.0, 1.4, 1.2, 2.8, 4.7, 5.9, 6.3], "at_400_°C_where_the_cycles_give_no_growth": {"left_on_each_nm2": {"Si*": 18, "C2*": 6.9, "N*": 0.28}, "most_limiting_step": "CN* + H* → HCN*, in the dose and purge of SiH3CH3. Its barrier on the bare face is 0.34 eV. Made ten times faster both ways, it raises the growth a few cycles later from 0.0059 to 0.019, the most of 29 tried that pile up no residue. Over the last 20 of 200 more cycles the mean growth is 0.0081 with that haste, and 0.0013 without."}}, "optB88-vdW": {"outcomes": {"50 to 150 °C": "no growth of Mo3Si, with solid C favoured", "175 to 275 °C": "no growth of Mo3Si, with solid Si3N4 favoured", "300 °C": "no growth of Mo3Si, with solid Si3N4 favoured; the precursor by itself deposits more if its residues can form MoN", "325 to 575 °C": "no growth of Mo3Si, with solid SiC favoured; the precursor by itself deposits more if its residues can form MoN", "600 to 650 °C": "no growth of Mo3Si, with solid SiC favoured"}, "°C": [100, 150, 200, 250, 300, 350, 400], "Mo in a cycle": [0, 0, 0, 0.024, 0.087, 0.039, 0.015], "Si in a cycle": [0, 0.051, 0, 0.048, 0.17, 0.079, 0.03], "Mo from the precursor alone, with no sink for its carbon": [0.022, 0, 0, 0.0095, 0.26, 2.7, 22], "the same if its residues can form solids": [0.019, 0, 0, 0, 0.51, 5.6, 41], "Mo from the precursor alone, if its residues can form solids, and its carbon graphite, with no barrier": [0.026, 0, 0, 0.021, 0.53, 8.1, 57], "still_changing_in_the_last_cycle": "275 to 375 °C", "earlier_cycles_that_did_grow_where_the_last_doesn't,_if_ten_or_more": {"300 °C": 58, "325 °C": 46, "350 °C": 29, "375 °C": 15}, "C left in broken ligands by its first dose": [0.86, 2.9, 0.43, 1.2, 2.9, 3.9, 1.0], "at_400_°C_where_the_cycles_give_no_growth": {"left_on_each_nm2": {"Si*": 18, "C2*": 7.1, "C*": 0.1}, "most_limiting_step": "Mo((CH3)3CN)2(N(CH3)2)2* → Mo((CH3)3CN)2(N(CH3)2)* + N(CH3)2*, in the dose and purge of Mo((CH3)3CN)2(N(CH3)2)2. Its barrier on the bare face is 0.79 eV. Made ten times faster both ways, it raises the growth a few cycles later from 0.015 to 0.082, the most of 29 tried that pile up no residue. Over the last 20 of 200 more cycles the mean growth is 0.024 with that haste, and 0.013 without."}}, "RPBE": {"outcomes": {"50 to 150 °C": "no growth of Mo3Si, with solid C favoured", "175 to 400 °C": "no growth of Mo3Si, with solid SiC favoured", "425 to 650 °C": "no growth of Mo3Si"}, "°C": [100, 150, 200, 250, 300, 350, 400], "Mo in a cycle": [0, 0, 0, 0, 0, 0, 0], "Si in a cycle": [0.075, 0, 0, 0, 0, 0, 0], "Mo from the precursor alone, with no sink for its carbon": [0, 0, 0, 0, 0, 0, 0], "Mo from the precursor alone, if its residues can form solids, and its carbon graphite, with no barrier": [0, 0, 0, 0, 0, 0, 0], "still_changing_in_the_last_cycle": "100 °C", "C left in broken ligands by its first dose": [0, 0, 0, 0, 0, 0, 0], "at_400_°C_where_the_cycles_give_no_growth": {"left_on_each_nm2": {"Si*": 18, "C2*": 0.57}}}, "rev-vdW-DF2, if every adsorbate crowds every other": {"50 to 175 °C": "no growth of Mo3Si, with solid C favoured", "200 °C": "no growth of Mo3Si, with solid Si3N4 favoured", "225 °C": "self-limited growth, off the film's composition, with solid Si3N4 favoured", "250 °C": "no growth of Mo3Si, with solid SiC favoured; the precursor by itself deposits more if its residues can form MoN", "275 to 500 °C": "no growth of Mo3Si; the precursor by itself deposits more if its residues can form MoN", "525 to 600 °C": "no growth of Mo3Si; the precursor by itself deposits more if its residues can form MoC", "625 to 650 °C": "no growth of Mo3Si"}}, "one_simulated_cycle": {"about": "Cycle 100 of rev-vdW-DF2's simulation at 400 °C, on each nm². Only the largest amounts are given.", "doses": [{"dose": "Mo((CH3)3CN)2(N(CH3)2)2", "gases_given_off_less_taken_up": {}, "left_after_its_purge": {"Si*": 18, "C2*": 7.4}, "change_in_solids": {}}, {"dose": "SiH3CH3", "gases_given_off_less_taken_up": {}, "left_after_its_purge": {"Si*": 18, "C2*": 7.4}, "change_in_solids": {}}]}, "simulated_window_up_to_400_°C": {"rev-vdW-DF2": "none", "r²SCAN+rVV10": "none", "optB88-vdW": "none", "RPBE": "none", "agreement": "No functional has one.", "rev-vdW-DF2, if every adsorbate crowds every other": "none"}}